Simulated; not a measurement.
{"formula": "Pb3O4", "space_group": "P4_2/mbc", "property": "the gap, split-off energies, and Rashba and valley splittings of an insulator", "method": {"name": "a study of the band edges with spin–orbit coupling, starting from the crystal as relaxed in r²SCAN", "program": "dft", "settings": {"functional": "r2SCAN"}, "run_in": "r²SCAN with spin–orbit coupling", "as_run": ["The DFT code calculated the crystal again in r²SCAN with spin–orbit coupling, self-consistently and with no atom moved."], "in_general": "The DFT code finds the band edges self-consistently with spin–orbit coupling, on the ground state's structure. A Rashba or other linear coefficient is half the slope at which the spins' branches part, from where time reversal joins them. In r²SCAN, split-off energies lie typically 5% under the measurements in Carrier and Wei (arXiv:cond-mat/0403409). One giant Rashba splitting matches Sakano's photoemission (arXiv:1205.3005). The gaps are too narrow. The DFT code gives the levels and spins. Our own scripts take their differences and slopes, and take the crystal field out of a split-off energy by Hopfield's model."}, "notes": ["The DFT code calculated the crystal again in r²SCAN with spin–orbit coupling, self-consistently and with no atom moved.", "The crystal has an inversion, which with time reversal keeps every level twofold, so no band's spins are split."], "values": {"band_gap_with_spin–orbit_coupling_in_r²SCAN_in_eV": 1.48, "split-off_energy_of_the_valence_edge_in_r²SCAN_in_eV": null, "spin_splitting_at_the_valence_edge_in_r²SCAN_in_meV": 0, "linear_coefficient_of_the_valence_edge's_spin_splitting_in_r²SCAN_in_eV_Å": 0, "share_of_Rashba's_pattern_in_the_valence_edge's_spins_in_r²SCAN_in_%": 0, "share_of_the_valence_edge's_spins_on_one_axis_in_r²SCAN_in_%": null, "overall_share_of_the_valence_edge's_spins_on_one_axis_in_r²SCAN_in_%": null, "split-off_energy_of_the_conduction_edge_in_r²SCAN_in_eV": null, "spin_splitting_at_the_conduction_edge_in_r²SCAN_in_meV": 0, "linear_coefficient_of_the_conduction_edge's_spin_splitting_in_r²SCAN_in_eV_Å": 0, "share_of_Rashba's_pattern_in_the_conduction_edge's_spins_in_r²SCAN_in_%": 0, "share_of_the_conduction_edge's_spins_on_one_axis_in_r²SCAN_in_%": null, "overall_share_of_the_conduction_edge's_spins_on_one_axis_in_r²SCAN_in_%": null, "valley_splitting_of_the_valence_edge_in_r²SCAN_in_meV": 0}, "structure": {"cell": {"a": 8.902, "c": 6.631}, "sites": [["Pb", "4d", 0, 0.5, 0.25], ["Pb", "8h", 0.1453, 0.1641, 0], ["O", "8g", 0.3289, 0.8289, 0.25], ["O", "8h", 0.0945, 0.6342, 0]], "relaxed_in": "r²SCAN", "starting_structure": "a measured one from the Crystallography Open Database"}, "notes_on_the_results": {"notes": ["Band gap with the coupling: 1.48 eV, indirect, from M to Γ, against 1.52 eV without it. At the conduction edge's k-point the direct gap is only 58 meV wider.", "Without the coupling, neither edge is a threefold level that lies clear of the other bands, so no split-off energy is given."]}, "run_times": {"this_calculation": ["r²SCAN+SOC single point with band energies (28 atoms, 16 k-points, with a search for the band edges over many further k-points): 27 s on 16 vCPUs (AMD EPYC)."]}}